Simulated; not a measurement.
{"formula": "SrSiO3", "space_group": "C2/c", "property": "band gap under pressure", "method": {"name": "r²SCAN, from cells of slightly less and more volume with the shape and atoms relaxed, at 0 K", "program": "dft", "known_error": "In our tests of r²SCAN on nine mostly stiff crystals without moments, the gap's dE/d ln V was on average 1.0 eV from the measured one and its dE/dP 7 meV per GPa, though a soft crystal's error per GPa can be many times that."}, "notes": ["The remaining notes are on the crystal's structure and ground state.", "The gap in r²SCAN is typically 20 to 30% too narrow, by our tests."], "structure": {"cell": {"a": 12.347, "b": 7.153, "c": 10.89, "beta": 111.61}, "sites": [["Sr", "4c", 0.25, 0.25, 0], ["Sr", "8f", 0.0868, 0.2404, 0.4991], ["Si", "4e", 0, 0.8315, 0.25], ["Si", "8f", 0.1239, 0.4579, 0.2462], ["O", "4e", 0, 0.3686, 0.25], ["O", "8f", 0.0472, 0.0655, 0.8893], ["O", "8f", 0.1067, 0.3105, 0.7482], ["O", "8f", 0.127, 0.4079, 0.1049], ["O", "8f", 0.2224, 0.4058, 0.3846]], "relaxed_in": "r²SCAN", "starting_structure": "a measured one from the Crystallography Open Database"}, "values": {"gap_slope_with_pressure_meV_per_GPa": 52.7, "gap_slope_with_log_volume_eV": -4.13, "least_direct_gap_slope_with_log_volume_eV": -3.83, "hydrostatic_bulk_modulus_GPa": 78.4}, "measured": ["Measured on SrSiO3 (Pm-3m): bulk modulus 211 GPa (diamond-anvil cell P-V data)."], "ground_state": {"method": "r²SCAN", "program": "dft", "energy_above_hull_meV_per_atom": 0, "band_gap_eV": 5.32, "magnetic_order": "none"}, "notes_on_the_results": {"notes": ["With 2% less and more volume (steps of 0.02 in ln V), and the shape and atoms relaxed, the pressure changes by +1.64 and −1.49 GPa, which is a bulk modulus of 78.4 GPa. Each 1% of volume changes a by 0.42%, b by 0.42% and c by 0.19%, and the angles too.", "The r²SCAN gap changes by +81 meV when squeezed and by −84 meV when stretched, so dE/d ln V is −4.13 eV and dE/dP is 52.7 meV per GPa.", "The least direct gap changes by +75 meV when squeezed and by −78 meV when stretched, so its dE/d ln V is −3.83 eV and its dE/dP is 48.9 meV per GPa."]}, "run_times": {"this_property": ["r²SCAN relaxation in a fixed cell, 7 runs (30 atoms, 96 k-points): from 16 s (2 steps) to 2.2 min (6 steps) on 16 vCPUs (AMD EPYC), summing to 5.8 min.", "r²SCAN single point with band energies, 3 runs (30 atoms, 24 k-points, bands at 36 k-points): 7 to 8 s each on 16 vCPUs (AMD EPYC), summing to 22 s.", "Together these used 99 vCPU-minutes."]}}